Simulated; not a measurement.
{"formula": "LaAc(BO3)2", "space_group": "C2/c", "property": "band gap", "method": {"name": "HSE06, without phonons or spin–orbit coupling, but for the values that name the coupling", "program": "dft"}, "notes": ["The change that spin–orbit coupling makes to the gap is from HSE06 made self-consistent with it.", "Coordinates of k are in the reciprocal axes of the conventional cell."], "structure": {"cell": {"a": 8.592, "b": 9.926, "c": 6.813, "beta": 110.66}, "sites": [["La", "4e", 0, 0.0992, 0.25], ["Ac", "4e", 0, 0.6516, 0.25], ["B", "8f", 0.2431, 0.3862, 0.2138], ["O", "8f", 0.1026, 0.1189, 0.6294], ["O", "8f", 0.1572, 0.269, 0.1445], ["O", "8f", 0.1879, 0.4941, 0.6114]], "relaxed_in": "r²SCAN", "starting_structure": "a calculated one from the Alexandria database"}, "values": {"band_gap_eV": 6.23, "gap_type": "indirect", "valence_top_at": "zone-boundary point k = (0, 1, 0)", "conduction_bottom_at": "Γ", "least_direct_gap_eV": 6.53, "least_direct_gap_at": "Γ", "band_gap_with_spin_orbit_eV": 6.23, "least_direct_gap_with_spin_orbit_eV": 6.53}, "ground_state": {"method": "r²SCAN", "program": "dft", "energy_above_hull_meV_per_atom": 31, "band_gap_eV": 5.13, "band_gap_with_spin_orbit_eV": 5.14, "magnetic_order": "none"}, "notes_on_the_results": {"on_the_method": {"known_error": "In our tests on 19 crystals other than halides to which it gave over 6 eV, HSE06 missed the measured gap, mostly an edge of absorption, by 0.65 eV on average, and was usually too narrow."}}, "run_times": {"this_property": ["HSE06 single point with band energies (20 atoms, 3×3×3 k-mesh, bands at 6 k-points): 33 s on 16 vCPUs (Intel Xeon).", "HSE06 single point (20 atoms, 12 k-points): 16 s on 16 vCPUs (Intel Xeon).", "HSE06+SOC single point (20 atoms, 12 k-points): 2.2 min on 32 vCPUs (Intel Xeon).", "Together these used 85 vCPU-minutes."]}}